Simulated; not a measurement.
{"formula": "Co8PdS8", "space_group": "Fm-3m", "property": "optical response and colour of a metal", "method": {"name": "r²SCAN", "program": "dft", "known_error": "In our tests on 21 metals, its reflectance near 633 nm missed the measured one by 4 percentage points in the median, but by 19 to 28 in copper, TiN and AuAl₂, and in an earlier test by 38 in VN."}, "notes": ["The spectrum is that of independent particles, without local fields or spin–orbit coupling. The free electrons' damping isn't calculated, but taken as 0.1 eV. The transitions between bands are smeared by 0.1 eV, and their lifetimes, which would smooth peaks and dips, are left out.", "A reflectance is a flat surface's at normal incidence, and the colour is that of its mirror reflection in daylight. They and ε are means over polarisations. The film is free-standing and has that mean ε, and the sunlight is AM1.5G. The sphere is far smaller than the wavelength, and a value for a range is a mean over photon energy. The dip is the lowest clear local minimum from 390 to 750 nm, and its place is only rough.", "These are the figures of the magnetic order that is given, and can change much with that order. The plasma energy and colour can be far off if the moments are false. Its magnetic order, with its orbitals, has less symmetry than the structure, and so adds to any difference between polarisations. Domains, or warmth, would average that part out.", "The lowest plasmon is taken as the first energy at which ε₁ rises through zero with an ε₂ under 2, or under 5 if that zero is sharp. The strongest peak of energy loss can lie far higher. Over 8 eV ε₁ often grazes zero, so the plasmon can be many eV wide, and another zero could have counted. Its energy hasn't been tested against measurement."], "caution": "The crystal's structure or ground state is in some doubt; see the notes after the results.", "structure": {"cell": {"a": 9.933}, "sites": [["Co", "32f", 0.3736, 0.3736, 0.3736], ["Pd", "4a", 0, 0, 0], ["S", "8c", 0.25, 0.25, 0.25], ["S", "24e", 0.2493, 0, 0]], "relaxed_in": "r²SCAN", "starting_structure": "a calculated one from the Open Quantum Materials Database"}, "values": {"unscreened_plasma_energy_of_free_electrons_eV": 2.24, "lowest_plasmon_eV": 22.77, "interband_onset_eV": null, "reflectance_percent": {"450 nm": 64, "550 nm": 61, "633 nm": 55, "650 nm": 55}, "permittivity_at_633_nm": {"ε1": 0.42, "ε2": 22}, "dip_in_reflectance": {"wavelength_nm": 650, "reflectance_percent": 55}, "interband_ε2": {"0.5 eV": 53, "0.75 eV": 57, "1 eV": 39, "1.25 eV": 33, "1.5 eV": 25, "2 eV": 22, "3 eV": 6.5, "5 eV": 2.6}, "colour_CIELAB": {"L*": 82, "a*": -4, "b*": -4, "C*": 6}, "sunlight_absorbed_by_an_opaque_piece_percent": 40, "daylight_through_a_10_nm_film_percent": 19, "width_of_hyperbolic_range_eV": null, "absorption_of_a_small_sphere_in_water_um2_per_um3": {"400 to 700 nm": 19, "700 to 1350 nm": 5.0}, "mean_interband_ε2_from_800_to_2500_nm": 42}, "ground_state": {"method": "r²SCAN", "program": "dft", "energy_above_hull_meV_per_atom": 53, "magnetic_order": "antiferromagnetic", "kind_of_order_is_decided_in_this_method": false}, "notes_on_the_results": {"notes": ["The mean ε₁ first rises through zero at 0.24 eV, but with an ε₂ of 54 that is too damped to count as a plasmon. The lowest zero that is sharp, or has little loss, is the plasmon at 22.77 eV.", "Up to 8 eV, the mean ε₂ of the transitions between bands has local peaks of 60 at 0.6 eV and 7.3 at 5.9 eV. It is already over 1 at 0.3 eV, the lowest energy that is looked at, so no onset is given. A clear window, in which it stays under 1 just above the plasmon, is looked for only where the plasmon lies under 5 eV.", "Between 0.5 and 5 eV, a small sphere of it in water absorbs with its most prominent peak at 3.80 eV, where its cross-section for each volume is 80 μm² per μm³ and ε is −1.6 + 4.1i for the polarisation that absorbs most. The sphere's plasmon needs ε₁ near −3.5 and a small ε₂.", "From 7.42 eV to 7.73 eV, ε₁ is negative for one polarisation and positive for another, and that is the widest of several such stretches. But to count as hyperbolic it has to be larger in size than ε₂ in both, and no such range is 0.05 eV wide. Within that stretch it comes nearest at 7.49 eV, where ε is −0.19 + 4.6i along a and 0.18 + 4.5i along c.", "The order of its spins splits polarisations that the structure makes alike, so its contrast between polarisations and any hyperbolic range may owe something to that order, and aren't given as values.", "The remaining notes are on the crystal's structure and ground state.", "The magnetic order is undecided, since the lowest states are too close to rank with confidence. DFT often gives a metal weak moments that the real one lacks, so this one's may not be real."]}, "run_times": {"this_property": ["r²SCAN single point with independent-particle optics (17 atoms, 7×7×7 k-mesh, 121 empty bands, spin-polarised): 43 min on 16 vCPUs (AMD EPYC)."]}}